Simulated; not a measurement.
{"material": "Li(110) on Zr-ended ZrB₂(0001) (aluminium diboride structure)", "family": "metal films on borides", "design": {"metal": "Li(110)", "substrate": "ZrB2(0001):Zr"}, "interface": "Li(110) on Zr-ended ZrB₂(0001) (aluminium diboride structure)", "metal_structure": "bcc", "model": "A clean film on a clean face, at 0 K. It is strained to a common cell with at least six of its atoms to a layer, and never to a smaller one or a multiple of that, even where the two lattices match, so it usually meets the face at many different sites. The work of adhesion is the work to part them, or twice the metal's surface energy if that is less. The contact angle follows from it by the Young–Dupré equation.", "method": "r²SCAN+rVV10 with PAW at 450 eV, in the DFT code. The learned potential PET-MAD searched for the face's reconstruction and the film's placing, and DFT relaxed the lowest that it found, with the ceramic's lower half held and the film's outer layers rigid. There is no dipole correction. Each material's crystal and surface energy, and an insulator's band edges, were calculated once beforehand, and aren't among this design's timed runs.", "check_against_measurements": {"summary": "The work of adhesion was compared with published wetting, mostly read at second hand (Samsonov 1973, Passerone 2006 and 2007, and others). Nearly all is of liquid drops, whose works were divided by 0.78, the median ratio of the liquids' measured tensions to the calculated surface energies. On 18 pairs, changes were 1.21 J/m² off, against 1.36 for predicting none. All 18 were calculated to wet fully, though 13 were measured at over 90°, perhaps on oxidised faces. Each value is then twice the metal's surface energy, whatever the substrate. With one disputed pair, Cu on TiB₂, the method is no better than predicting no change. The height is unchecked. Those pairs are all on TiB₂, ZrB₂ and HfB₂, so the other borides are unchecked, as are films of Sb, Bi and compounds.", "properties": {"work of adhesion": {"bar": "missed, with an error in a change of 1.21 J/m² where at most 0.45 was allowed, and 55% of signs right where 80% were needed", "least_change_taken_as_resolved": "1.3 J/m²"}}}, "work_of_adhesion_J_per_m2": 1.1, "work_to_part_J_per_m2": 1.96, "work_to_part_before_sides_relax_J_per_m2": 1.99, "work_to_part_by_PET_MAD_J_per_m2": 1.77, "given_back_as_sides_relax_J_per_m2": {"film": 0.04, "ceramic": 0.0}, "contact_angle_degrees": 0, "metal_surface_energy_J_per_m2": 0.55, "ceramic_surface_energy_mean_of_both_faces_J_per_m2": 4.35, "first_layer_above_highest_ceramic_atom_angstrom": 2.77, "first_layer_to_nearest_ceramic_atom": {"Li–B": {"least_angstrom": 4.42, "mean_angstrom": 4.54, "film_atoms": 10, "film_atoms_near_the_least": 10, "near_means_within_angstrom": 0.35}, "Li–Zr": {"least_angstrom": 2.94, "mean_angstrom": 3.06, "film_atoms": 10, "film_atoms_near_the_least": 10, "near_means_within_angstrom": 0.35}}, "in_the_top_angstrom_of_a_cell_of_the_bare_face": "1 Zr", "area_angstrom2": 86.7, "film_principal_strains": [0.0557, -0.0377], "angle_as_laid_between_film_shortest_in_plane_bond_and_face_shortest_repeat_degrees": 15.3, "k_mesh": [3, 3, 1], "structure_relaxed_by_PET_MAD": {"cell_angstrom": [[-1.582, 8.22, 0.0], [-9.492, -5.48, 0.0], [0.0, 0.0, 30.022]], "elements": ["B", "B", "B", "B", "B", "B", "B", "B", "B", "B", "B", "B", "B", "B", "B", "B", "B", "B", "B", "B", "Zr", "Zr", "Zr", "Zr", "Zr", "Zr", "Zr", "Zr", "Zr", "Zr", "B", "B", "B", "B", "B", "B", "B", "B", "B", "B", "B", "B", "B", "B", "B", "B", "B", "B", "B", "B", "Zr", "Zr", "Zr", "Zr", "Zr", "Zr", "Zr", "Zr", "Zr", "Zr", "B", "B", "B", "B", "B", "B", "B", "B", "B", "B", "B", "B", "B", "B", "B", "B", "B", "B", "B", "B", "Zr", "Zr", "Zr", "Zr", "Zr", "Zr", "Zr", "Zr", "Zr", "Zr", "Li", "Li", "Li", "Li", "Li", "Li", "Li", "Li", "Li", "Li", "Li", "Li", "Li", "Li", "Li", "Li", "Li", "Li", "Li", "Li", "Li", "Li", "Li", "Li", "Li", "Li", "Li", "Li", "Li", "Li", "Li", "Li", "Li", "Li", "Li", "Li", "Li", "Li", "Li", "Li"], "positions_angstrom": [[-7.909, -0.913, 5.5], [-9.491, 1.827, 5.5], [-4.745, -0.913, 5.5], [-6.327, 1.827, 5.5], [-7.909, 4.567, 5.5], [-3.163, 1.827, 5.5], [-4.745, 4.567, 5.5], [-9.491, -3.653, 5.5], [-1.581, 4.567, 5.5], [-3.163, 7.307, 5.5], [-6.328, -1.826, 5.5], [-7.91, 0.914, 5.5], [-3.165, -1.826, 5.5], [-4.747, 0.914, 5.5], [-6.328, 3.654, 5.5], [-1.583, 0.914, 5.5], [-3.165, 3.654, 5.5], [-7.91, -4.566, 5.5], [-9.492, -1.826, 5.5], [-1.583, 6.394, 5.5], [-7.91, -2.74, 7.142], [-9.492, 0.0, 7.142], [-4.746, -2.74, 7.142], [-6.328, 0.0, 7.142], [-7.91, 2.74, 7.142], [-3.164, 0.0, 7.142], [-4.746, 2.74, 7.142], [-9.492, -5.48, 7.142], [-1.582, 2.74, 7.142], [-3.164, 5.48, 7.142], [-7.91, -0.913, 8.954], [-9.492, 1.827, 8.954], [-4.746, -0.913, 8.954], [-6.328, 1.827, 8.954], [-6.328, -3.653, 8.954], [-3.164, 1.827, 8.954], [-4.746, 4.567, 8.954], [-9.492, -3.653, 8.954], [-1.582, 4.567, 8.954], [-1.582, -0.913, 8.954], [-6.328, -1.827, 8.954], [-7.91, 0.913, 8.954], [-3.164, -1.827, 8.954], [-4.746, 0.913, 8.954], [-6.328, 3.653, 8.954], [-1.582, 0.913, 8.954], [-3.164, 3.653, 8.954], [-7.91, -4.567, 8.954], [-9.492, -1.827, 8.954], [-1.582, 6.393, 8.954], [-7.909, -2.739, 10.736], [-9.493, 0.002, 10.735], [-4.747, -2.74, 10.735], [-6.328, 0.001, 10.736], [-7.909, 2.741, 10.736], [-3.164, 0.002, 10.735], [-4.746, 2.741, 10.735], [0.001, 0.003, 10.735], [-1.582, 2.743, 10.735], [-3.164, 5.483, 10.735], [-7.912, -0.911, 12.506], [-9.49, 1.83, 12.507], [-4.745, -0.914, 12.503], [-6.324, 1.824, 12.507], [-7.909, 4.565, 12.506], [-3.161, 1.83, 12.501], [-4.747, 4.567, 12.503], [-9.488, -3.649, 12.504], [-1.585, 4.572, 12.504], [-3.162, 7.311, 12.503], [-6.328, -1.827, 12.503], [-7.91, 0.913, 12.507], [-3.166, -1.824, 12.501], [-4.745, 0.915, 12.504], [-6.323, 3.652, 12.506], [-1.579, 0.918, 12.502], [-3.162, 3.658, 12.503], [-7.904, -4.565, 12.507], [-9.492, -1.822, 12.505], [-1.583, 6.4, 12.505], [-7.906, -2.734, 14.233], [-9.512, 0.004, 14.226], [-4.75, -2.745, 14.227], [-6.323, -0.013, 14.228], [-7.884, 2.73, 14.225], [-3.163, 0.005, 14.221], [-4.723, 2.739, 14.23], [0.009, 0.017, 14.225], [-1.576, 2.747, 14.226], [-3.181, 5.494, 14.224], [-13.979, 4.373, 16.961], [-11.044, 5.273, 17.0], [-8.013, 6.18, 16.977], [-14.591, 1.412, 16.956], [-11.659, 2.002, 17.009], [-8.75, 3.226, 17.031], [-15.027, -1.479, 16.98], [-11.867, -0.941, 16.966], [-10.246, 8.325, 17.034], [-16.896, 3.834, 16.98], [-15.243, 5.544, 19.543], [-12.245, 6.389, 19.612], [-9.253, 7.145, 19.618], [-15.78, 2.513, 19.542], [-12.761, 3.357, 19.552], [-9.808, 4.17, 19.64], [-16.304, -0.52, 19.579], [-13.27, 0.323, 19.538], [-10.214, 1.147, 19.553], [-7.219, 1.973, 19.546], [-14.018, 4.429, 22.065], [-11.013, 5.251, 22.065], [-8.007, 6.073, 22.065], [-14.493, 1.415, 22.065], [-11.487, 2.237, 22.065], [-8.482, 3.059, 22.065], [-14.968, -1.599, 22.065], [-11.962, -0.777, 22.065], [-10.538, 8.265, 22.065], [-17.024, 3.607, 22.065], [-15.284, 5.525, 24.522], [-12.278, 6.347, 24.522], [-9.272, 7.169, 24.522], [-15.758, 2.511, 24.522], [-12.753, 3.333, 24.522], [-9.747, 4.155, 24.522], [-16.233, -0.503, 24.522], [-13.227, 0.319, 24.522], [-10.222, 1.141, 24.522], [-7.216, 1.963, 24.522]]}, "structure_relaxed_by_DFT": {"cell_angstrom": [[-1.582, 8.22, 0.0], [-9.492, -5.48, 0.0], [0.0, 0.0, 30.022]], "elements": ["B", "B", "B", "B", "B", "B", "B", "B", "B", "B", "B", "B", "B", "B", "B", "B", "B", "B", "B", "B", "Zr", "Zr", "Zr", "Zr", "Zr", "Zr", "Zr", "Zr", "Zr", "Zr", "B", "B", "B", "B", "B", "B", "B", "B", "B", "B", "B", "B", "B", "B", "B", "B", "B", "B", "B", "B", "Zr", "Zr", "Zr", "Zr", "Zr", "Zr", "Zr", "Zr", "Zr", "Zr", "B", "B", "B", "B", "B", "B", "B", "B", "B", "B", "B", "B", "B", "B", "B", "B", "B", "B", "B", "B", "Zr", "Zr", "Zr", "Zr", "Zr", "Zr", "Zr", "Zr", "Zr", "Zr", "Li", "Li", "Li", "Li", "Li", "Li", "Li", "Li", "Li", "Li", "Li", "Li", "Li", "Li", "Li", "Li", "Li", "Li", "Li", "Li", "Li", "Li", "Li", "Li", "Li", "Li", "Li", "Li", "Li", "Li", "Li", "Li", "Li", "Li", "Li", "Li", "Li", "Li", "Li", "Li"], "positions_angstrom": [[-7.909, -0.913, 5.5], [-9.491, 1.827, 5.5], [-4.745, -0.913, 5.5], [-6.327, 1.827, 5.5], [-7.909, 4.567, 5.5], [-3.163, 1.827, 5.5], [-4.745, 4.567, 5.5], [-9.491, -3.653, 5.5], [-1.581, 4.567, 5.5], [-3.163, 7.307, 5.5], [-6.328, -1.826, 5.5], [-7.91, 0.914, 5.5], [-3.165, -1.826, 5.5], [-4.747, 0.914, 5.5], [-6.328, 3.654, 5.5], [-1.583, 0.914, 5.5], [-3.165, 3.654, 5.5], [-7.91, -4.566, 5.5], [-9.492, -1.826, 5.5], [-1.583, 6.394, 5.5], [-7.91, -2.74, 7.142], [-9.492, 0.0, 7.142], [-4.746, -2.74, 7.142], [-6.328, 0.0, 7.142], [-7.91, 2.74, 7.142], [-3.164, 0.0, 7.142], [-4.746, 2.74, 7.142], [-9.492, -5.48, 7.142], [-1.582, 2.74, 7.142], [-3.164, 5.48, 7.142], [-7.91, -0.913, 8.954], [-9.492, 1.827, 8.954], [-4.746, -0.913, 8.954], [-6.328, 1.827, 8.954], [-6.328, -3.653, 8.954], [-3.164, 1.827, 8.954], [-4.746, 4.567, 8.954], [-9.492, -3.653, 8.954], [-1.582, 4.567, 8.954], [-1.582, -0.913, 8.954], [-6.328, -1.827, 8.954], [-7.91, 0.913, 8.954], [-3.164, -1.827, 8.954], [-4.746, 0.913, 8.954], [-6.328, 3.653, 8.954], [-1.582, 0.913, 8.954], [-3.164, 3.653, 8.954], [-7.91, -4.567, 8.954], [-9.492, -1.827, 8.954], [-1.582, 6.393, 8.954], [-7.91, -2.742, 10.735], [-9.493, -0.001, 10.737], [-4.746, -2.742, 10.735], [-6.329, -0.002, 10.735], [-7.909, 2.738, 10.737], [-3.165, -0.001, 10.734], [-4.746, 2.739, 10.735], [-0.0, -0.0, 10.737], [-1.583, 2.74, 10.735], [-3.165, 5.48, 10.735], [-7.914, -0.916, 12.506], [-9.492, 1.825, 12.506], [-4.748, -0.916, 12.504], [-6.326, 1.822, 12.505], [-7.91, 4.562, 12.507], [-3.164, 1.826, 12.502], [-4.748, 4.564, 12.506], [-9.491, -3.653, 12.503], [-1.587, 4.569, 12.505], [-3.166, 7.308, 12.504], [-6.33, -1.832, 12.503], [-7.912, 0.908, 12.505], [-3.167, -1.828, 12.503], [-4.747, 0.909, 12.504], [-6.326, 3.648, 12.506], [-1.583, 0.913, 12.505], [-3.166, 3.654, 12.506], [-7.906, -4.57, 12.506], [-9.494, -1.828, 12.506], [-1.586, 6.394, 12.506], [-7.909, -2.745, 14.2], [-9.51, -0.002, 14.196], [-4.751, -2.744, 14.198], [-6.333, -0.014, 14.195], [-7.892, 2.724, 14.202], [-3.168, 0.001, 14.197], [-4.732, 2.731, 14.205], [0.007, 0.01, 14.192], [-1.585, 2.744, 14.195], [-3.184, 5.491, 14.204], [-14.059, 4.43, 16.92], [-11.04, 5.215, 16.953], [-7.978, 6.21, 16.926], [-14.491, 1.374, 16.954], [-11.564, 2.084, 17.021], [-8.673, 3.2, 17.014], [-15.04, -1.525, 16.951], [-11.843, -0.889, 16.966], [-10.362, 8.319, 17.04], [-16.983, 3.779, 16.97], [-15.28, 5.545, 19.546], [-12.253, 6.355, 19.593], [-9.26, 7.152, 19.597], [-15.768, 2.519, 19.533], [-12.766, 3.354, 19.542], [-9.783, 4.166, 19.62], [-16.265, -0.499, 19.565], [-13.23, 0.317, 19.551], [-10.221, 1.144, 19.581], [-7.24, 1.974, 19.554], [-14.022, 4.432, 22.069], [-11.017, 5.254, 22.069], [-8.011, 6.076, 22.069], [-14.497, 1.418, 22.069], [-11.491, 2.24, 22.069], [-8.486, 3.062, 22.069], [-14.972, -1.596, 22.069], [-11.966, -0.774, 22.069], [-10.542, 8.268, 22.069], [-17.028, 3.61, 22.069], [-15.288, 5.528, 24.526], [-12.282, 6.35, 24.526], [-9.276, 7.172, 24.526], [-15.762, 2.514, 24.526], [-12.757, 3.336, 24.526], [-9.751, 4.158, 24.526], [-16.237, -0.5, 24.526], [-13.231, 0.322, 24.526], [-10.226, 1.144, 24.526], [-7.22, 1.966, 24.526]]}, "work_of_adhesion_is_capped": "The calculated work to part is larger than the metal's own work of cohesion, so the work of adhesion is the latter. The work to part is the interface's, and a margin of under about 0.1 J/m² doesn't settle which would break first.", "run_times": ["search of a film's placings with PET-MAD (130 atoms): 50 s on 16 vCPUs (AMD EPYC).", "r²SCAN+rVV10 relaxation of a slab, 5 runs (40 to 130 atoms): 21 to 165 s each on 16 vCPUs (AMD EPYC)."]}